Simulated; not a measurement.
{"formula": "LaRhN3", "space_group": "Cmmm", "property": "Bader charges", "method": {"name": "r²SCAN, with Bader's analysis of the density", "program": "our DFT code", "known_error": "In our tests on over 100 crystals, our DFT code's and VASP's mean charges of an element differed by 0.01 e in the median, and by about 0.3 e at most, in perchlorates, where our DFT code's match a calculation with all the electrons."}, "notes": ["Sites are numbered by element in the order of the structure's list, and are given only where an element's atoms differ by 0.05 e or more.", "A Bader charge is not an oxidation state: in a salt it's usually smaller, and in an alloy it also counts how the atoms share the space.", "Our own script averages the atoms' charges, and gives any maximum of the density on a bond between two like atoms of a non-metal or metalloid to those atoms.", "Electrons between the atoms, as in an electride, count as an atom's unless the density has a maximum there."], "structure": {"cell": {"a": 5.71, "b": 14.126, "c": 3.478}, "sites": [["La", "4i", 0, 0.1659, 0], ["Rh", "4j", 0, 0.3569, 0.5], ["N", "4f", 0.25, 0.25, 0.5], ["N", "8q", 0.2375, 0.4576, 0.5]], "relaxed_in": "r²SCAN", "starting_structure": "a calculated one from the Alexandria database"}, "values": {"mean_charges_e": {"La": 1.85, "Rh": 0.55, "N": -0.8}, "charges_of_unlike_sites_e": {"N1": -1.46, "N2": -0.47}, "mean_basin_volumes_Å3": {"La": 19.0, "Rh": 16.7, "N": 11.5}}, "ground_state": {"method": "r²SCAN", "program": "our DFT code", "energy_above_hull_meV_per_atom": 51, "magnetic_order": "none"}, "run_times": {"this_property": ["Our DFT code, r²SCAN single point with Bader charges (10 atoms, 640 k-points): 33 s on 4 vCPUs (Intel Xeon)."]}}